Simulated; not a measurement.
{"formula": "C3H9NOSi", "space_group": "P2_1/c", "property": "spin–orbit splittings at the band edges", "method": {"name": "r²SCAN with spin–orbit coupling", "program": "dft", "known_error": "In our tests on 11 semiconductors with no atom heavier than tellurium, r²SCAN's split-off energies were typically 5% under the measured ones (in Carrier and Wei, arXiv:cond-mat/0403409), while its gaps are usually too narrow, and its spin splittings have had only one test against measurement (Sakano et al., arXiv:1205.3005)."}, "notes": ["The bands, and so the gap, were made self-consistent with spin–orbit coupling, with no atom moved.", "The crystal has an inversion, which with time reversal keeps every level twofold, so no band's spins are split.", "Coordinates of k are in the reciprocal axes of the conventional cell.", "The remaining notes are on the crystal's structure and ground state.", "In a crystal of molecules, the gap in r²SCAN+rVV10 was typically 35 to 45% narrower than by G₀W₀ in our tests."], "values": {"r²SCAN_gap_without_the_coupling_eV": 4.73, "r²SCAN_gap_with_the_coupling_eV": 4.73, "valence_top_at": "zone-boundary point k = (0.5, 0, 0)", "conduction_bottom_at": "near k = (0, 0.46, 0)", "valence_spin_splitting_meV": 0, "valence_spin_splitting_coefficient_α_eV_Å": 0, "conduction_spin_splitting_meV": 0, "conduction_spin_splitting_coefficient_α_eV_Å": 0}, "structure": {"cell": {"a": 8.241, "b": 7.24, "c": 9.359, "beta": 93.18}, "sites": [["N", "4e", 0.214, 0.0637, 0.3419], ["H", "4e", 0.0961, 0.7056, 0.691], ["H", "4e", 0.0823, 0.5494, 0.1746], ["H", "4e", 0.1019, 0.6895, 0.0214], ["H", "4e", 0.1602, 0.1342, 0.0792], ["H", "4e", 0.1581, 0.0128, 0.9171], ["H", "4e", 0.3345, 0.1385, 0.9762], ["H", "4e", 0.3573, 0.0777, 0.6883], ["H", "4e", 0.4117, 0.7716, 0.8706], ["H", "4e", 0.4093, 0.6191, 0.6391], ["Si", "4e", 0.4655, 0.607, 0.7915], ["C", "4e", 0.0469, 0.6805, 0.1248], ["C", "4e", 0.1336, 0.1964, 0.3941], ["C", "4e", 0.2026, 0.1388, 0.9705], ["O", "4e", 0.3864, 0.0855, 0.361]], "relaxed_in": "r²SCAN+rVV10", "starting_structure": "a measured one from the Crystallography Open Database"}, "ground_state": {"method": "r²SCAN+rVV10", "program": "dft", "energy_above_hull_meV_per_atom": 436, "magnetic_order": "none"}, "notes_on_the_results": {"notes": ["Without the coupling, neither edge is a threefold level that lies clear of the other bands, so no split-off energy is given.", "The remaining notes are on the crystal's structure and ground state.", "Its volume ends 9% smaller than in the measured structure from which it began. The calculation leaves out thermal and zero-point expansion."]}, "run_times": {"this_property": ["r²SCAN single point, 2 runs (60 atoms): 5 s (24 k-points) and 10 s (72 k-points) on 16 vCPUs (AMD EPYC).", "r²SCAN single point with band energies, 2 runs (60 atoms, 24 k-points): 5 s (bands at 10 k-points) and 16 s (bands at 54 k-points) on 16 vCPUs (AMD EPYC).", "r²SCAN+SOC single point with band energies (60 atoms, 24 k-points, with a search for the band edges over many further k-points): 15 s on 16 vCPUs (AMD EPYC).", "Together these used 14 vCPU-minutes."]}}